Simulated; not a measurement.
{"formula": "Ti3FeAl3Ge2", "space_group": "P-62m", "property": "magnetic moments under pressure", "method": {"name": "r²SCAN, from cells of slightly less and more volume with the shape and atoms relaxed, at 0 K", "program": "dft", "known_error": "In our tests of r²SCAN on three strongly magnetic metals, the net moment's fall with pressure was within 12% of the measured one in two of them, but three times too small in YFe₂, and in 29 crystals whose d ln m/d ln V was 1 or more, another meta-GGA found no magnetic order in half, and typically differed by a factor of two in the rest."}, "notes": ["The remaining notes are on the crystal's structure and ground state.", "r²SCAN puts the magnetic metals Cr, Fe and Co too low in energy beside many of their compounds, so one that has been made can seem unstable, most of all where that element is among its competing phases.", "r²SCAN can give a metal moments that are too large, or that the real one lacks, and can choose the wrong order."], "structure": {"cell": {"a": 6.474, "c": 3.767}, "sites": [["Ti", "3f", 0.3875, 0, 0], ["Fe", "1a", 0, 0, 0], ["Al", "3g", 0.7603, 0, 0.5], ["Ge", "2d", "1/3", "2/3", 0.5]], "relaxed_in": "r²SCAN", "starting_structure": "a calculated one from the Alexandria database"}, "values": {"log_moment_slope_with_log_volume": 6.32, "hydrostatic_bulk_modulus_GPa": 124}, "ground_state": {"method": "r²SCAN", "program": "dft", "energy_above_hull_meV_per_atom": 79, "magnetic_order": "antiferromagnetic"}, "notes_on_the_results": {"notes": ["With 2% less and more volume (steps of 0.02 in ln V), and the shape and atoms relaxed, in the same magnetic order, the pressure changes by +2.58 and −2.37 GPa, which is a bulk modulus of 124 GPa. Each 1% of volume changes a by 0.32% and c by 0.36%.", "The integral of the spin density's size, which is 0.29 μB per atom, changes by −13.01% when squeezed and by +12.27% when stretched, so d ln m/d ln V is 6.32."]}, "run_times": {"this_property": ["r²SCAN relaxation in a fixed cell, 5 runs (18 atoms, 448 k-points, spin-polarised): from 35 s (2 steps) to 62 s (3 steps) on 16 vCPUs, summing to 4.2 min."]}}